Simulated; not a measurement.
{"formula": "Ti6Pd5Sn", "space_group": "Cmmm", "property": "magnetic ground state among collinear orders", "method": {"name": "r²SCAN", "program": "dft", "known_error": "On metals with no moment on V to Ni or in an f shell in our tests, it told rightly whether a magnet has a net moment or is an antiferromagnet in 4 of 7, gave moments to 7 of 18 that have no magnetic order, and made weak magnets' moments several times too large. Its competing phases and elements may have used any of our builds. Put on one zero, their energies agreed within 0.13 meV per atom in nine of ten, but about one magnetic run in fifty ended in another state."}, "notes": ["The moments are spins alone, and a site's is that within a sphere whose radius is about 0.4 of its atom's shortest bond.", "A label such as Ti1 counts that element's sites, in the structure's order.", "The values with spin–orbit coupling rest on a further run, with no atom moved and the spins started along c. All the others leave it out.", "r²SCAN can give a metal moments that are too large, or that the real one lacks, and can choose the wrong order."], "caution": "Some of these results are doubtful; see the notes after them.", "structure": {"cell": {"a": 3.995, "b": 12.083, "c": 7.98}, "sites": [["Ti", "4k", 0, 0, 0.2337], ["Ti", "8n", 0, 0.3301, 0.2445], ["Pd", "2b", 0.5, 0, 0], ["Pd", "4i", 0, 0.1675, 0], ["Pd", "4j", 0, 0.1674, 0.5], ["Sn", "2c", 0.5, 0, 0.5]], "relaxed_in": "r²SCAN", "starting_structure": "a calculated one from the Alexandria database"}, "values": {"magnetic_order": "antiferromagnetic", "kind_of_order_is_decided_in_this_method": false, "net_moment_μB_per_formula_unit": 0.0, "site_moments_μB": {"Ti1": [0.69, -0.69], "Ti2": [0.72, -0.72]}, "with_spin_orbit": {"sizes_of_spin_moments_μB": {"Ti": 0.71}}, "without_it_on_the_same_k_points": {"sizes_of_spin_moments_μB": {"Ti": 0.71}}, "list_of_orders": [{"order": "the ground state's order (spins opposed in none of the Ti2–Ti2 pairs at 2.79 Å, none of the Ti1–Ti2 pairs at 2.87 Å, all of the Ti1–Ti1 pairs at 3.73 Å, all of the Ti2–Ti2 pairs at 4.06 Å and none at 4.11 Å)", "energy_meV_per_magnetic_atom": -3.1}, {"order": "spins opposed in none of the Ti2–Ti2 pairs at 2.79 Å, none of the Ti1–Ti2 pairs at 2.87 Å, all of the Ti1–Ti1 pairs at 3.73 Å, none of the Ti2–Ti2 pairs at 4.06 Å and none at 4.11 Å", "energy_meV_per_magnetic_atom": -2.0}, {"order": "parallel spins", "energy_meV_per_magnetic_atom": 0}, {"order": "spins opposed in all of the Ti2–Ti2 pairs at 2.79 Å, none of the Ti1–Ti2 pairs at 2.87 Å, all of the Ti1–Ti1 pairs at 3.73 Å, all of the Ti2–Ti2 pairs at 4.06 Å and none at 4.11 Å", "energy_meV_per_magnetic_atom": 12.0}]}, "ground_state": {"method": "r²SCAN", "program": "dft", "energy_above_hull_meV_per_atom": 38}, "notes_on_the_results": {"notes": ["By their coarse meshes of k-points, the list's energies can be several meV off.", "The magnetic order is undecided, since the lowest states are too close to rank with confidence. One of them has a net moment of 5.6 μB per formula unit, and the values are for another. Spins are parallel out to 2.87 Å, and opposed in all of the Ti1–Ti1 pairs at 3.73 Å and in all of the Ti2–Ti2 pairs at 3.90 Å. The spins form alternating (001) layers, 3.8 to 4.2 Å apart.", "This is the lowest state found from 35 collinear starts. The list's distances and energies, per Ti, are from rougher runs with fewer k-points, on the structure relaxed from parallel spins. With the two compared states relaxed and with the full k-points, this state lies 2.0 meV per Ti below parallel spins. The list leaves out further states, from +1.1 up."]}}